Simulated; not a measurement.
{"formula": "Co3CuN", "space_group": "Pm-3m", "property": "surface energy and work function", "of": {"face": "(1 1 1)", "termination": "half a plane of N, with Co3Cu at 1.07 Å beneath it as cut"}, "method": {"name": "r²SCAN on a slab", "program": "dft", "known_error": "In our r²SCAN tests on four faces of Fe and Ni, work functions were 0.25 to 1.0 eV too low, and Fe's mean surface energy matched measurement; other magnets' are untested."}, "notes": ["The slab was started in the crystal's magnetic order, and no other was tried at the face.", "The surface stress is rough: in our test on one face of a metal, it went from 0.8 to 1.9 N/m with the mesh and the thickness.", "The moments are sizes, for each element's outermost atoms, however deep those lie. Each is within a sphere whose radius is about 0.4 of its atom's shortest bond, so a change in that bond at the face changes the value by that alone.", "The cut leaves half of one plane on each side, and a face that ends in a whole plane can have very different values.", "The cut breaks 25.0 Co–Co (2.63 Å), 25.0 Co–Cu (2.63 Å) and 12.5 Co–N (1.86 Å) bonds per nm², for the two new faces together.", "The slab is bare and stoichiometric. A learned potential (PET-OMat) chose its cut and starting positions, from which r²SCAN relaxed it. A reconstruction may have been missed, and no other thickness was tried.", "The remaining notes are on the crystal's structure and ground state.", "r²SCAN can give a metal moments that are too large, or that the real one lacks, and can choose the wrong order.", "r²SCAN puts the magnetic metals Cr, Fe and Co too low in energy beside many of their compounds, so this crystal's energy above the hull may be too high."], "values": {"surface_energy_J_per_m2": 1.99, "work_function_eV": 5.29, "tensile_surface_stress_averaged_over_directions_N_per_m": 1.9, "outer_atoms_move_out_from_slab_middle_A": {"N": -0.09}, "moment_within_spheres_of_topmost_atoms_μB": {"Co": 1.68}, "their_moment_within_spheres_in_the_crystal_μB": {"Co": 1.57}}, "structure": {"cell": {"a": 3.722}, "sites": [["Co", "3c", 0, 0.5, 0.5], ["Cu", "1a", 0, 0, 0], ["N", "1b", 0.5, 0.5, 0.5]], "relaxed_in": "r²SCAN", "starting_structure": "a calculated one from the Materials Cloud three-dimensional crystals database, as copied in the data set Massive Atomic Diversity", "slab": {"atoms": 50, "thickness_A": 10.7, "surface_cell": {"a": 5.26, "b": 9.12, "gamma": 90.0}}}, "ground_state": {"method": "r²SCAN", "program": "dft", "energy_above_hull_meV_per_atom": 51, "magnetic_order": "ferromagnetic"}, "notes_on_the_results": {"notes": ["Another cut of this face gives 2.02 J/m², as the mean of its two sides."]}, "run_times": {"this_property": ["The learned potential PET-OMat, first guess at the structure, which DFT may not use (5 atoms): 14 s on 4 vCPUs (AMD EPYC).", "The learned potential PET-OMat, screening and relaxations of candidate slabs, 3 runs (at most 96 atoms): from 35 s (1 face) to 1.9 min (7 faces) on 16 vCPUs, summing to 3.2 min.", "r²SCAN relaxation in a fixed cell (15 atoms, 100 k-points, spin-polarised, cell with vacuum, 5 steps): 74 s on 4 vCPUs (AMD EPYC).", "r²SCAN relaxation in a fixed cell, 4 runs (spin-polarised, cell with vacuum): from 55 s (25 atoms, 49 k-points, 6 steps) to 5.9 min (50 atoms, 28 k-points, 7 steps) on 16 vCPUs (Intel Xeon), summing to 9.6 min.", "r²SCAN single point, 5 runs (spin-polarised): from 29 s (5 atoms, 4,050 k-points) to 3.2 min (10 atoms, 2,046 k-points) on 4 vCPUs, summing to 11 min.", "r²SCAN single point, 5 runs (spin-polarised): from 52 s (20 atoms, 165 k-points, cell with vacuum) to 8.3 min (50 atoms, 66 k-points, cell with vacuum) on 16 vCPUs, summing to 15 min.", "Together these used 8.2 vCPU-hours.", "These runs were for 5 cuts of its faces together."]}}